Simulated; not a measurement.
{"formula": "La2LuS3", "space_group": "P-3m1", "property": "Bader charges", "method": {"name": "r²SCAN, with Bader's analysis of the density", "program": "our DFT code", "known_error": "In our tests on over 100 crystals, our DFT code's and VASP's mean charges of an element differed by 0.01 e in the median, and by about 0.3 e at most, in perchlorates, where our DFT code's match a calculation with all the electrons."}, "notes": ["A Bader charge is not an oxidation state: in a salt it's usually smaller, and in an alloy it also counts how the atoms share the space.", "Our own script averages the atoms' charges, and gives any maximum of the density on a bond between two like atoms of a non-metal or metalloid to those atoms.", "Electrons between the atoms, as in an electride, count as an atom's unless the density has a maximum there."], "values": {"mean_charges_e": {"La": 1.49, "Lu": 1.81, "S": -1.6}, "mean_basin_volumes_Å3": {"La": 22.7, "Lu": 14.5, "S": 26.7}}, "structure": {"cell": {"a": 3.988, "c": 10.166}, "sites": [["La", "2d", "1/3", "2/3", 0.3272], ["Lu", "1a", 0, 0, 0], ["S", "1b", 0, 0, 0.5], ["S", "2d", "1/3", "2/3", 0.8579]], "relaxed_in": "r²SCAN", "starting_structure": "a calculated one from the Open Quantum Materials Database"}, "ground_state": {"method": "r²SCAN", "program": "our DFT code", "energy_above_hull_meV_per_atom": 11, "magnetic_order": "none"}, "run_times": {"this_property": ["Our DFT code, r²SCAN single point with Bader charges (6 atoms, 735 k-points): 19 s on 4 vCPUs (Intel Xeon)."]}}